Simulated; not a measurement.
{"formula": "Cs2ZrAg2Po4", "space_group": "C222", "property": "band gap", "method": {"name": "HSE06, without phonons or spin–orbit coupling, but for the values that name the coupling", "program": "dft", "known_error": "We have no test against measurement on compounds of Po or At, and in our tests on 56 of Tl, Pb or Bi, HSE06 without spin–orbit coupling missed the measured gap by 0.5 eV on average, and was usually too wide."}, "notes": ["The change that spin–orbit coupling makes to the gap is from HSE06 made self-consistent with it.", "In our tests on 16 gaps under 4 eV, HSE06 with the coupling was 0.2 eV narrower than measured on average, and it can be 1 eV narrower in an ionic crystal.", "Coordinates of k are in the reciprocal axes of the conventional cell.", "The remaining notes are on the crystal's structure and ground state.", "Nearly all the compounds of Po from which the hull is built are copies of like elements' compounds, so a missing competing phase is likelier than usual."], "structure": {"cell": {"a": 6.678, "b": 15.437, "c": 6.672}, "sites": [["Cs", "4k", 0.25, 0.25, 0.742], ["Zr", "2a", 0, 0, 0], ["Ag", "2b", 0, 0.5, 0], ["Ag", "2d", 0, 0, 0.5], ["Po", "8l", 0.2449, 0.1082, 0.2437]], "relaxed_in": "r²SCAN+rVV10", "starting_structure": "a calculated one, made by putting other elements into a structure from the Materials Project or the Crystallography Open Database, with its cell estimated from like compounds, by learned potentials and a fit to DFT's volumes"}, "values": {"band_gap_eV": 1.68, "gap_type": "indirect", "valence_top_at": "zone-boundary point k = (0, 0, 0.5)", "conduction_bottom_at": "zone-boundary point k = (0, 1, 0)", "least_direct_gap_eV": 1.91, "least_direct_gap_at": "zone-boundary point k = (0, 0, 0.5)", "band_gap_with_spin_orbit_eV": 1.52, "least_direct_gap_with_spin_orbit_eV": 1.75}, "ground_state": {"method": "r²SCAN+rVV10", "program": "dft", "energy_above_hull_meV_per_atom": 0, "band_gap_eV": 1.35, "band_gap_with_spin_orbit_eV": 1.2, "magnetic_order": "none"}, "run_times": {"this_property": ["HSE06 single point with band energies, 2 runs (9 atoms, bands at 4 k-points): 66 s (3×3×3 k-mesh) and 2.2 min (48 k-points) on 16 vCPUs (Intel Xeon).", "HSE06+SOC single point with band energies (9 atoms, 3×3×3 k-mesh, bands at 4 k-points): 8.8 min on 32 vCPUs (Intel Xeon).", "Together these used 5.6 vCPU-hours."]}}